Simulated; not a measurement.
{"formula": "Zr3Fe2Pd2As4", "space_group": "Pm", "property": "orbital make-up of the electronic states", "method": {"name": "r²SCAN, with Löwdin's projections of the states", "program": "our DFT code", "known_error": "In our tests on 61 crystals, our DFT code and VASP agreed within 0.05 eV on a centre and 1 point on a share nine times in ten, but another choice of orbitals often changes a share by 10 to 60% of itself, and typically moves a centre by 0.1 eV, or by 0.3 for an early metal's d and 0.7 for a metal's p."}, "notes": ["Our DFT code projects the states on free atoms' orbitals, made orthogonal by Löwdin's method, and our own script averages over energy, so counts and shares are approximate.", "A shell's centre is the mean energy of the middle 80% of its filled states, over all its element's atoms, and its marks are the means around their 10% and 90% points. Its count includes its share of the bonds, so a formally empty shell has one too.", "Energies are from the Fermi level, and states are counted down to −12 eV, or −17 for Zr 4d, As 4s and As 4p. A shell may have gaps between its marks, so its centre is a mean and needn't be a level. Weight in a distant band can pull a mark far out, and the centre too.", "Densities of states are of both spins, and are converged to about 5%, except beside narrow peaks and in dips. Those at the Fermi level are averaged over about 0.1 eV, so beside a steep edge they take in its tail.", "The rest of the states lies in shells that aren't named, such as most elements' outer s, or in no orbital, as between the atoms. Most metals' empty p shells aren't projected on, so their neighbours' counts and shares take in part of that weight.", "The remaining notes are on the crystal's structure and ground state.", "r²SCAN puts the magnetic metals Cr, Fe and Co too low in energy beside many of their compounds, so one that has been made can seem unstable, most of all where that element is among its competing phases.", "r²SCAN can give a metal moments that are too large, or that the real one lacks, and can choose the wrong order."], "structure": {"cell": {"a": 6.613, "b": 3.852, "c": 7.606, "beta": 88.63}, "sites": [["Zr", "1a", 0, 0, 0], ["Zr", "1a", 0.4942, 0, 0.8612], ["Zr", "1b", 0.5802, 0.5, 0.4962], ["Fe", "1a", 0.434, 0, 0.2178], ["Fe", "1b", 0.6535, 0.5, 0.1335], ["Pd", "1a", 0.8982, 0, 0.6165], ["Pd", "1b", 0.1971, 0.5, 0.7398], ["As", "1a", 0.2865, 0, 0.5281], ["As", "1a", 0.8013, 0, 0.3017], ["As", "1b", 0.2772, 0.5, 0.0788], ["As", "1b", 0.7866, 0.5, 0.8216]], "relaxed_in": "r²SCAN", "starting_structure": "a calculated one from the Open Quantum Materials Database"}, "values": {"filled_shells": {"Zr 4d": {"electrons_per_atom": 3.1, "centre_eV": -2.89, "lower_mark_eV": -7.5, "upper_mark_eV": -0.7}, "Fe 3d": {"electrons_per_atom": 6.8, "centre_eV": -2.72, "lower_mark_eV": -4.7, "upper_mark_eV": -0.9}, "Pd 4d": {"electrons_per_atom": 9.2, "centre_eV": -3.61, "lower_mark_eV": -5.3, "upper_mark_eV": -1.7}, "As 4s": {"electrons_per_atom": 1.6, "centre_eV": -12.0, "lower_mark_eV": -12.7, "upper_mark_eV": -8.0}, "As 4p": {"electrons_per_atom": 3.8, "centre_eV": -4.06, "lower_mark_eV": -6.1, "upper_mark_eV": -1.3}}, "states_at_the_fermi_level_per_eV_per_atom": 0.17, "mean_states_per_eV_per_atom_in_ranges_from_the_fermi_level": {"−1.5 to 0 eV": 0.55, "−0.3 to 0 eV": 0.23, "0 to 0.3 eV": 0.35, "0 to 1.5 eV": 0.6}, "shares_at_the_fermi_level_percent": {"Zr 4d": 44, "Fe 3d": 28, "As 4p": 14, "Pd 4d": 9, "As 4s": 1, "the rest": 5}, "states_at_the_fermi_level_per_eV_per_atom_of_its_element": {"Zr 4d": 0.28, "Fe 3d": 0.27, "Pd 4d": 0.087, "As 4s": 0.004, "As 4p": 0.065}}, "ground_state": {"method": "r²SCAN", "program": "our DFT code", "energy_above_hull_meV_per_atom": 59, "magnetic_order": "ferromagnetic"}, "notes_on_the_results": {"notes": ["Within 1.5 eV of the Fermi level the density of states, per eV and atom and averaged over about 0.1 eV, is highest (0.80) at +1.45 eV. Within 1.5 eV of the Fermi level it is lowest (0.17) at −0.05 eV."]}, "run_times": {"this_property": ["Our DFT code, r²SCAN single point with density of states (11 atoms, 270 k-points, 1,530-point k-mesh for the density of states, spin-polarised): 3.7 min on 16 vCPUs (AMD EPYC)."]}}